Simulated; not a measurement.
{"formula": "K2CoO2", "space_group": "P2_1/c", "property": "altermagnetism and spin splitting", "method": {"name": "r²SCAN+U (U = 2.3 eV on Co)", "program": "dft", "known_error": "Its classing of a given order agreed with a second analysis for all 137 antiferromagnets in our tests, so it is as sure as the calculated order and structure."}, "notes": ["The remaining notes are on the crystal's structure and ground state.", "In our tests on oxides, the gap in r²SCAN with a U missed measured ones by 0.5 eV on average, and was about as often too wide as too narrow.", "r²SCAN+U can choose the wrong magnetic order, or give one to a crystal that really has none."], "caution": "The crystal's structure or ground state is in some doubt; see the notes after the results.", "values": {"is_altermagnet": false, "largest_spin_moment_within_a_sphere_μB": 2.29, "best_other_order_less_best_altermagnet_meV_per_magnetic_atom": -41}, "structure": {"cell": {"a": 6.532, "b": 9.474, "c": 6.896, "beta": 116.74}, "sites": [["K", "4e", 0.2172, 0.0851, 0.3968], ["K", "4e", 0.2508, 0.7375, 0.6392], ["Co", "4e", 0.3025, 0.0677, 0.9045], ["O", "4e", 0.0447, 0.1518, 0.7253], ["O", "4e", 0.4885, 0.0175, 0.1962]], "relaxed_in": "r²SCAN+U (U = 2.3 eV on Co)", "starting_structure": "a calculated one from the Materials Project"}, "ground_state": {"method": "r²SCAN+U", "program": "dft", "energy_above_hull_meV_per_atom": 7, "magnetic_order": "antiferromagnetic"}, "notes_on_the_results": {"notes": ["In the calculated order, spins are opposed in all of the Co–Co pairs at 2.64 Å. The real crystal's pattern can be another.", "It isn't an altermagnet, since an inversion takes one spin's atoms to the other's, which makes the two spins' bands the same at every k-point. Of the orders that were searched, the best altermagnet lies 41 meV per Co higher. That compares the best order of each sort on the structure and k-points of the search's rougher runs, and so leaves out what each gains by relaxing.", "The remaining notes are on the crystal's structure and ground state.", "The lowest calculated mixture of competing phases rests on the fitted energy of Co, with which that metal's compounds are usually off by 0.1 eV for each of its atoms, and seldom by over 0.3. Alloys and other metal-rich compounds of Co are left out in r²SCAN+U, and one of them might lower the mixture."]}}